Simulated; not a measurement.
{"formula": "Ca2BiAt", "space_group": "R-3m", "property": "refractive index and optical absorption", "method": {"name": "r²SCAN with spin–orbit coupling, by independent particles, with the shift that would give HSE06's gap without the coupling, and without excitons, local fields or phonons", "program": "dft", "known_error": "In our tests it missed 15 measured gaps of compounds of Tl, Pb or Bi by 0.4 eV on average, mostly too low, and eight refractive indices were 4% too high."}, "notes": ["Each transition is smeared by 0.1 eV, which limits how well an onset is placed.", "The remaining notes are on the crystal's structure and ground state.", "Nearly all the compounds of At from which the hull is built are copies of like elements' compounds, so a missing competing phase is likelier than usual.", "Spin–orbit coupling, left out unless a result names it, is strong in At. In our r²SCAN tests it raised four astatides' formation energies by 0.2 eV per At atom, lowered KAtF₄'s by as much, and narrowed the astatides' gaps by up to 0.9 eV.", "The ground state's two gaps alone don't show whether spin–orbit coupling has inverted the bands.", "Without spin–orbit coupling, the gap in r²SCAN+rVV10 of a compound of Pb, Bi or Po can be far wider than the real one, as it is in PbTe and Bi₂Te₃.", "With spin–orbit coupling a gap in r²SCAN+rVV10 is usually too narrow, unless the bands are inverted, so it needn't be nearer the real one than the gap without."], "structure": {"cell": {"a": 4.691, "c": 22.892}, "sites": [["Ca", "6c", 0, 0, 0.265], ["Bi", "3a", 0, 0, 0], ["At", "3b", 0, 0, 0.5]], "relaxed_in": "r²SCAN+rVV10", "starting_structure": "a guess, made by putting other elements into another crystal's structure, with its cell estimated from like compounds, by learned potentials and a fit to DFT's volumes"}, "values": {"refractive_index_at_long_wavelengths": 2.82, "electronic_permittivity": 7.95, "refractive_index_at_589_nm": 3.34, "refractive_index_at_589_nm_by_polarisation": {"across c": 3.36, "along c": 3.32}, "birefringence_at_long_wavelengths": 0.047, "birefringence_at_589_nm": 0.031, "abbe_number": null, "onset_of_direct_absorption_at_1_per_μm_eV": 1.13, "onset_above_band_gap_eV": 0.35, "onset_of_direct_absorption_at_10_per_μm_eV": 1.96, "direct_absorption_at_589_nm_per_μm": 14, "efficiency_of_an_ideal_solar_cell_0.5_μm_thick_by_direct_absorption_percent": 20.7}, "ground_state": {"method": "r²SCAN+rVV10", "program": "dft", "energy_above_hull_meV_per_atom": 17, "magnetic_order": "none"}, "notes_on_the_results": {"notes": ["Every transition is moved down by 0.03 eV, which without the coupling would make the least direct gap 1.29 eV, as in HSE06. The coupling narrows r²SCAN's least direct gap by 0.50 eV, to 0.82 eV, which the shift makes 0.79 eV. It narrows r²SCAN's band gap by 0.50 eV, and the same change turns the 1.29 eV in HSE06 into 0.79 eV.", "Direct absorption that is under 1 per μm, but can still matter in a thick piece, begins at the least direct gap of 0.79 eV.", "Some polarisation reaches 1 per μm at 1.09 eV, and at 1.19 eV all of them do, a spread of 0.10 eV. By axis, it is first reached at 1.09 eV across c and 1.19 eV along c.", "Up to 8 eV, the mean ε₂, smoothed by 0.1 eV, has peaks of 8.1 at 3.3 eV and 8.6 at 4.6 eV.", "Light of 589 nm lies above the direct gap, so the index there is the real part of a complex one, which we haven't tested and which can change fast with the wavelength. The mean index doesn't rise from 656 nm to 486, where it is 3.32 and 3.06, so it has no Abbe number.", "Sunlight (AM1.5G) offers 55.2 mA/cm² above the band gap of 0.79 eV, of which a film 500 nm thick on a mirror, with no reflection at its front, absorbs 45.0. With only the radiative loss of a perfect absorber with that gap, a film's efficiency would be 20.7%.", "Without the coupling, by the same functional and shift, absorption would reach 1 per μm at 1.50 eV, which is 0.21 eV above its band gap of 1.29 eV; the spread between polarisations would be 0.47 eV; at 589 nm the absorption would be 9.5 per μm and the index 3.40; a film's efficiency would be 26.7%."]}, "run_times": {"this_property": ["r²SCAN single point, 2 runs (4 atoms): 5 s (64 k-points) and 13 s (256 k-points) on 4 vCPUs (Intel Xeon).", "r²SCAN single point with band energies, 2 runs (4 atoms, 64 k-points): 8 s (bands at 7 k-points) and 10 s (bands at 48 k-points) on 4 vCPUs (Intel Xeon).", "HSE06 single point with band energies (4 atoms, 108 k-points, bands at 2 k-points): 40 s on 16 vCPUs (Intel Xeon).", "r²SCAN+SOC single point with band energies (4 atoms, 64 k-points, with a search for the band edges over many further k-points): 30 s on 16 vCPUs (Intel Xeon).", "r²SCAN+SOC single point with independent-particle optics (4 atoms, 196 k-points, 12,544-point k-mesh for the optics, 72 empty bands): 25 min on 16 vCPUs (Intel Xeon).", "r²SCAN single point with independent-particle optics (4 atoms, 196 k-points, 12,544-point k-mesh for the optics, 36 empty bands): 2.8 min on 16 vCPUs (Intel Xeon).", "r²SCAN single point with independent-particle optics (4 atoms, 108 k-points, 36 empty bands, k·p interpolation between the k-points): 3.7 min on 4 vCPUs (Intel Xeon).", "Together these used 8.1 vCPU-hours."]}}